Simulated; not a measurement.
{"formula": "MgF2", "space_group": "P4_2/mnm", "property": "the electronic and static permittivities, Born charges and optical vibrations at Γ", "method": {"name": "the dielectric response, starting from the crystal as relaxed in r²SCAN", "program": "our DFT code", "run_in": "r²SCAN", "as_run": ["Our DFT code calculated the response to a field and the vibrations at Γ by perturbation theory in r²SCAN, for the relaxed crystal."], "by_quantity": ["birefringence: r²SCAN, of the electrons alone, at long wavelengths; in size", "refractive index: r²SCAN, of the electrons alone, at long wavelengths"], "in_general": "Perturbation theory gives the electronic permittivity and, except in most magnets, the Born charges. Where it can't take the ground state's functional, another stands in. Harmonic vibrations give the ions' part. Against measurements, r²SCAN's electronic permittivity was typically 5% off (HSE06's 2%), at worst 31% high or 66% low, and the top frequency 3%. Across 120 crystals, r²SCAN's static permittivity was typically 4% off below 20, and 21% above. Our DFT code gives the electrons' response and force constants. A repeat uses VASP. Our own scripts take slopes where runs give only forces or Berry phases, impose symmetry and sum rules, find the modes, and apply Gonze and Lee's formulas."}, "notes": ["Our DFT code calculated the response to a field and the vibrations at Γ by perturbation theory in r²SCAN, for the relaxed crystal."], "values": {"electronic_permittivity": 1.95, "static_permittivity": 5.1, "refractive_index": 1.397, "birefringence": 0.012, "lowest_optical_vibration_at_Γ_in_cm⁻¹": 85, "highest_vibration_at_Γ_without_the_longitudinal_shift_in_cm⁻¹": 517, "highest_vibration_at_Γ_with_the_longitudinal_shift_in_cm⁻¹": 623}, "structure": {"cell": {"a": 4.622, "c": 3.047}, "sites": [["Mg", "2a", 0, 0, 0], ["F", "4f", 0.3029, 0.3029, 0]], "relaxed_in": "r²SCAN", "starting_structure": "a measured one from the Crystallography Open Database"}, "notes_on_the_results": {"notes": ["Electronic permittivity ε∞, with the ions held: 1.94 in the plane of a and b and 1.97 along c, with a mean of 1.95. Well below the gap and above the vibrations, the mean gives a refractive index of 1.397, and the birefringence is 0.012, with the higher index for a field along c.", "Born charges in e, as means over directions: Mg +2.01, F −1.00 (principal values −1.19, −1.03 and −0.79).", "Static permittivity, with the ions free and the cell held: 5.36 in the plane of a and b and 4.61 along c, with a mean of 5.11. Of the 3.16 that the ions add to the mean, 1.39 comes from the vibration at 246 cm⁻¹ (kinetic energy 71% F and 29% Mg), 0.88 from that at 407 cm⁻¹ (61% Mg and 39% F) and 0.79 from that at 461 cm⁻¹ (65% F and 35% Mg). The polar vibrations' mean frequency, weighted by what each adds and taken over inverse squares, is 312 cm⁻¹.", "Optical vibrations at Γ, without the longitudinal shift, in cm⁻¹: 85, 207, 246* (×2), 298 (×2), 299, 407*, 413, 417* (×2), 431, 461* (×2), 517. Those marked * are infrared-active. The lowest one's kinetic energy is 100% F, and the highest one's 100% F. With the field that a long polar wave brings, the highest frequency in any direction is 623 cm⁻¹, and that vibration's kinetic energy is 53% Mg and 47% F."]}, "run_times": {"this_calculation": ["Our DFT code, r²SCAN DFPT Γ-point phonons, permittivity and Born charges with their ground state (6 atoms, 128 k-points): 32 s on 4 vCPUs (Intel Xeon)."]}}